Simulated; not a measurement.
{"formula": "Ti3Ni2", "space_group": "Pmmm", "property": "orbital make-up of the electronic states", "method": {"name": "r²SCAN, with Löwdin's projections of the states", "program": "our DFT code", "known_error": "In our tests on 61 crystals, our DFT code and VASP agreed within 0.05 eV on a centre and 1 point on a share nine times in ten, but another choice of orbitals often changes a share by 10 to 60% of itself, and typically moves a centre by 0.1 eV, or by 0.3 for an early metal's d and 0.7 for a metal's p."}, "notes": ["Our DFT code projects the states on free atoms' orbitals, made orthogonal by Löwdin's method, and our own script averages over energy, so counts and shares are approximate.", "A shell's centre is the mean energy of the middle 80% of its filled states, over all its element's atoms, and its marks are the means around their 10% and 90% points. Its count includes its share of the bonds, so a formally empty shell has one too.", "Energies are from the Fermi level, and states are counted down to −12 eV, or −17 for Ti 3d. A shell may have gaps between its marks, so its centre is a mean and needn't be a level. Weight in a distant band can pull a mark far out, and the centre too.", "Densities of states are of both spins, and are converged to about 5%, except beside narrow peaks and in dips. Those at the Fermi level are averaged over about 0.1 eV, so beside a steep edge they take in its tail.", "The rest of the states lies in shells that aren't named, such as most elements' outer s, or in no orbital, as between the atoms. Most metals' empty p shells aren't projected on, so their neighbours' counts and shares take in part of that weight."], "structure": {"cell": {"a": 2.912, "b": 5.902, "c": 16.399}, "sites": [["Ti", "1a", 0, 0, 0], ["Ti", "1e", 0, 0.5, 0], ["Ti", "2p", 0.5, 0.2363, 0.5], ["Ti", "4v", 0.5, 0.2437, 0.1198], ["Ti", "4v", 0.5, 0.2632, 0.3106], ["Ni", "2q", 0, 0, 0.2281], ["Ni", "2q", 0, 0, 0.3906], ["Ni", "2r", 0, 0.5, 0.2063], ["Ni", "2r", 0, 0.5, 0.4194]], "relaxed_in": "r²SCAN", "starting_structure": "a calculated one from the Alexandria database"}, "values": {"filled_shells": {"Ti 3d": {"electrons_per_atom": 3.0, "centre_eV": -1.82, "lower_mark_eV": -3.9, "upper_mark_eV": -0.3}, "Ni 3d": {"electrons_per_atom": 8.8, "centre_eV": -2.55, "lower_mark_eV": -3.6, "upper_mark_eV": -1.2}}, "states_at_the_fermi_level_per_eV_per_atom": 0.97, "mean_states_per_eV_per_atom_in_ranges_from_the_fermi_level": {"−1.5 to 0 eV": 0.93, "−0.3 to 0 eV": 1.06, "0 to 0.3 eV": 1.18, "0 to 1.5 eV": 1.29}, "shares_at_the_fermi_level_percent": {"Ti 3d": 65, "Ni 3d": 21, "the rest": 14}, "states_at_the_fermi_level_per_eV_per_atom_of_its_element": {"Ti 3d": 1.05, "Ni 3d": 0.52}}, "ground_state": {"method": "r²SCAN", "program": "our DFT code", "energy_above_hull_meV_per_atom": 52, "magnetic_order": "none"}, "notes_on_the_results": {"notes": ["Within 1.5 eV of the Fermi level the density of states, per eV and atom and averaged over about 0.1 eV, is highest (1.50) at +1.45 eV. Within 1.5 eV of the Fermi level it is lowest (0.46) at −1.35 eV.", "The remaining notes are on the crystal's structure and ground state.", "The crystal's relaxation began in space group P4/mmm with 10 atoms in the primitive cell, and didn't keep that symmetry."]}, "run_times": {"this_property": ["Our DFT code, r²SCAN single point with density of states (40 atoms, 108 k-points, 528-point k-mesh for the density of states): 6.5 min on 16 vCPUs (AMD EPYC)."]}}